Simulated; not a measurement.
{"material": "amorphous Zn₁O₀.₈₆N₀.₁ on Si", "family": "amorphous insulators on silicon, germanium and other cubic channels", "design": {"channel": "Si", "host": "Zn", "guest": null, "share": 0.5, "nitrogen": 0.1}, "what": "one periodic stack of amorphous Zn₁O₀.₈₆N₀.₁ and Si(001), with two interfaces", "formula": "Zn82N10O83Si88", "method": "A stack is periodic, with two abrupt interfaces on Si(001), and has no native oxide, interlayer, hydrogen or fixed charge. The insulator has just enough extra anions to take the electrons of the faces' cut bonds. The insulator was melted and quenched between the faces by the learned potential PET-MAD, with every mass set to 25 u, under restraints that keep the channel whole, its back bonds free of anions, the anions apart and the film unpolarised. Then r²SCAN relaxed it for up to about eight steps at one k-point, with the channel's inner planes held, and lined up the two sides by the potentials at their atoms. The insulator's edges are medians over 6 cells of the glass alone, which PET-MAD quenched and r²SCAN relaxed. They are from PBE0 with 1/ε∞ of exact exchange, in one snapshot of PET-MAD's zero-point and 300 K vibrations. The channel's edges are HSE06's at r²SCAN's lattice, with the valence edge raised as spin–orbit coupling raises r²SCAN's. The code is our DFT code, but for the channel's lattice and spin–orbit shift and the glass's ε∞, which are VASP's.", "check_against_measurements": {"summary": "This method failed its check, against internal photoemission from one group on 12 channels and photoemission from seven groups on silicon. Between channels, a change in the insulator's conduction edge over the channel's valence edge was 0.68 eV off (root mean square), where 0.5 was allowed and predicting no change gives 0.70. A change of insulator was 0.69 eV off for electrons, against 0.64, and 0.87 for holes, against 0.92. Without silica, both were about twice as far off as predicting no change. Against internal photoemission, the conduction edges of insulators other than silica lay 0.5 eV too low on silicon, on average, and 0.5 eV too high on germanium. Barriers for holes were 0.7 eV too high on average, and Al₂O₃'s and HfO₂'s on silicon 0.9 to 2.3 eV too high. Nine of the alloy channels weren't compared, SiGe among them. The channel's gap, which the barrier for electrons subtracts, is unchecked, as are the density, the permittivity and the bonds.", "properties": {}}, "caveats": ["The potential feels no long-range field, and it sets where the ions near the interface end up, and so the interface's dipole. Melting eight pairs again in r²SCAN moved their mean barriers by up to 0.7 eV, and the standard errors leave that out.", "A stack has a gap if r²SCAN gives it over 0.3 eV at its one k-point. The others are averaged in, and the mean is unsound if they are the majority.", "By our own rule, a cell is partly crystallised if its cations' strongest Bragg peak is over half a perfect crystal's. Glassy ones have 0.15 to 0.4 of it, and some lie between.", "The hybrid's gaps of these glasses can miss those of real films by about 2 eV either way. Silica's is 9.9 eV against a measured 8.9 (Afanas'ev and Stesmans, 2000)."], "this_stack": {"electron_barrier_ev": null, "hole_barrier_ev": null, "r2scan_gap_at_one_k_point_ev": 0.041}, "mean_of_all_stacks": {"electron_barrier_ev": null, "hole_barrier_ev": null, "percent_with_a_gap": 10.0}, "partly_crystallised": false, "strongest_bragg_peak_of_the_cations": 0.207, "mean_atom_of_the_channel_faces": {"bonds_to_insulator_anions": 2.0, "bonds_to_insulator_cations": 0.0, "bonds_along_the_face": 0.0, "share_with_under_four_bonds": 0.0}, "largest_force_left_ev_angstrom": 0.06, "quench_ps": 15.6, "structure_from_learned_potential": {"lattice_angstrom": [[10.88, 0.0, 0.0], [0.0, 10.88, 0.0], [0.0, 0.0, 35.232]], "sites_fractional": [["Si", 0.0306, 0.026, 0.3923], ["Si", 0.2506, 0.2241, 0.3921], ["Si", 0.0046, 0.5252, 0.3869], ["Si", 0.2242, 0.7274, 0.3884], ["Si", 0.529, 0.0244, 0.3858], ["Si", 0.7241, 0.2455, 0.3923], ["Si", 0.5144, 0.5272, 0.3855], ["Si", 0.7273, 0.7336, 0.3866], ["Si", 0.1288, 0.3729, 0.3544], ["Si", 0.378, 0.1228, 0.3481], ["Si", 0.1254, 0.88, 0.3506], ["Si", 0.3711, 0.6308, 0.3476], ["Si", 0.6217, 0.3776, 0.3487], ["Si", 0.8765, 0.1325, 0.3546], ["Si", 0.631, 0.8807, 0.347], ["Si", 0.8691, 0.6281, 0.3466], ["Si", 0.0021, 0.2523, 0.3124], ["Si", 0.2508, 0.9986, 0.3098], ["Si", 0.0001, 0.7544, 0.3101], ["Si", 0.2485, 0.4971, 0.3108], ["Si", 0.4993, 0.2515, 0.3093], ["Si", 0.7592, 0.006, 0.3105], ["Si", 0.5001, 0.7546, 0.3094], ["Si", 0.7483, 0.4986, 0.3089], ["Si", 0.125, 0.125, 0.2702], ["Si", 0.375, 0.375, 0.2702], ["Si", 0.125, 0.625, 0.2702], ["Si", 0.375, 0.875, 0.2702], ["Si", 0.625, 0.125, 0.2702], ["Si", 0.875, 0.375, 0.2702], ["Si", 0.625, 0.625, 0.2702], ["Si", 0.875, 0.875, 0.2702], ["Si", 0.0, 0.0, 0.2316], ["Si", 0.25, 0.25, 0.2316], ["Si", 0.0, 0.5, 0.2316], ["Si", 0.25, 0.75, 0.2316], ["Si", 0.5, 0.0, 0.2316], ["Si", 0.75, 0.25, 0.2316], ["Si", 0.5, 0.5, 0.2316], ["Si", 0.75, 0.75, 0.2316], ["Si", 0.125, 0.375, 0.193], ["Si", 0.375, 0.125, 0.193], ["Si", 0.125, 0.875, 0.193], ["Si", 0.375, 0.625, 0.193], ["Si", 0.625, 0.375, 0.193], ["Si", 0.875, 0.125, 0.193], ["Si", 0.625, 0.875, 0.193], ["Si", 0.875, 0.625, 0.193], ["Si", 0.0, 0.25, 0.1544], ["Si", 0.25, 0.0, 0.1544], ["Si", 0.0, 0.75, 0.1544], ["Si", 0.25, 0.5, 0.1544], ["Si", 0.5, 0.25, 0.1544], ["Si", 0.75, 0.0, 0.1544], ["Si", 0.5, 0.75, 0.1544], ["Si", 0.75, 0.5, 0.1544], ["Si", 0.125, 0.125, 0.1158], ["Si", 0.375, 0.375, 0.1158], ["Si", 0.125, 0.625, 0.1158], ["Si", 0.375, 0.875, 0.1158], ["Si", 0.625, 0.125, 0.1158], ["Si", 0.875, 0.375, 0.1158], ["Si", 0.625, 0.625, 0.1158], ["Si", 0.875, 0.875, 0.1158], ["Si", 0.9992, 0.0037, 0.0768], ["Si", 0.2451, 0.2533, 0.0774], ["Si", 0.0002, 0.5021, 0.0765], ["Si", 0.2462, 0.7511, 0.0773], ["Si", 0.504, 0.9996, 0.0771], ["Si", 0.7486, 0.2481, 0.0768], ["Si", 0.4987, 0.5015, 0.0766], ["Si", 0.747, 0.7505, 0.077], ["Si", 0.1207, 0.3747, 0.037], ["Si", 0.3772, 0.1303, 0.0417], ["Si", 0.1188, 0.8734, 0.0386], ["Si", 0.3688, 0.6257, 0.0386], ["Si", 0.6205, 0.3703, 0.0387], ["Si", 0.8758, 0.1281, 0.0372], ["Si", 0.6246, 0.8728, 0.0365], ["Si", 0.872, 0.6271, 0.0388], ["Si", 0.9678, 0.2817, 0.9966], ["Si", 0.2663, 0.9889, 0.0059], ["Si", 0.977, 0.7676, 0.9982], ["Si", 0.2659, 0.481, 0.9992], ["Si", 0.4751, 0.2668, 0.9977], ["Si", 0.7723, 0.9804, 0.9992], ["Si", 0.468, 0.7718, 0.9996], ["Si", 0.7565, 0.4868, 0.002], ["O", 0.9383, 0.509, 0.4289], ["O", 0.2577, 0.9458, 0.75], ["O", 0.5552, 0.6012, 0.7202], ["O", 0.9771, 0.7408, 0.488], ["O", 0.1107, 0.6292, 0.3922], ["Zn", 0.2846, 0.1279, 0.7628], ["Zn", 0.2636, 0.4642, 0.9113], ["O", 0.2262, 0.2779, 0.6266], ["O", 0.0052, 0.4924, 0.6445], ["Zn", 0.5354, 0.5421, 0.9433], ["Zn", 0.9516, 0.4276, 0.6967], ["Zn", 0.0437, 0.1462, 0.7055], ["O", 0.0027, 0.3039, 0.8411], ["O", 0.2502, 0.2866, 0.9007], ["Zn", 0.9624, 0.968, 0.7546], ["O", 0.6672, 0.3229, 0.7426], ["O", 0.9257, 0.5258, 0.8954], ["N", 0.7686, 0.7802, 0.4307], ["Zn", 0.9366, 0.6127, 0.5285], ["Zn", 0.4074, 0.061, 0.9426], ["Zn", 0.3706, 0.8702, 0.4544], ["Zn", 0.0255, 0.766, 0.8266], ["N", 0.9345, 0.9389, 0.6226], ["O", 0.0917, 0.204, 0.4917], ["Zn", 0.0446, 0.4559, 0.4683], ["Zn", 0.1387, 0.6369, 0.6875], ["O", 0.6214, 0.6276, 0.3951], ["Zn", 0.4249, 0.5147, 0.6925], ["Zn", 0.1735, 0.2102, 0.8534], ["Zn", 0.9809, 0.2774, 0.528], ["Zn", 0.881, 0.884, 0.4625], ["O", 0.0124, 0.2391, 0.9551], ["Zn", 0.2078, 0.9163, 0.8907], ["N", 0.2229, 0.2374, 0.8018], ["Zn", 0.126, 0.0509, 0.4712], ["Zn", 0.6069, 0.7617, 0.7037], ["Zn", 0.2842, 0.6529, 0.8392], ["Zn", 0.8622, 0.2112, 0.8575], ["O", 0.4542, 0.5165, 0.6376], ["O", 0.2198, 0.5299, 0.9591], ["O", 0.1145, 0.073, 0.8859], ["O", 0.4527, 0.4648, 0.9032], ["Zn", 0.594, 0.4202, 0.6209], ["Zn", 0.3136, 0.575, 0.4517], ["Zn", 0.3235, 0.3755, 0.7948], ["Zn", 0.4457, 0.8, 0.9116], ["N", 0.6675, 0.475, 0.8369], ["O", 0.7368, 0.0943, 0.6908], ["O", 0.0574, 0.4017, 0.7462], ["O", 0.7183, 0.0315, 0.9607], ["N", 0.5052, 0.2052, 0.9535], ["Zn", 0.2259, 0.2178, 0.5715], ["O", 0.2575, 0.9531, 0.4898], ["Zn", 0.7845, 0.1901, 0.7355], ["O", 0.7531, 0.3117, 0.4315], ["O", 0.7121, 0.4014, 0.6615], ["Zn", 0.5713, 0.0519, 0.6712], ["O", 0.5567, 0.0525, 0.5343], ["Zn", 0.5267, 0.8237, 0.8283], ["O", 0.4991, 0.5602, 0.5473], ["Zn", 0.868, 0.5206, 0.6129], ["O", 0.038, 0.2239, 0.579], ["Zn", 0.4615, 0.6065, 0.7679], ["Zn", 0.0471, 0.3176, 0.6277], ["Zn", 0.8424, 0.9568, 0.6706], ["Zn", 0.5172, 0.1268, 0.5848], ["N", 0.3743, 0.9534, 0.9022], ["O", 0.394, 0.4053, 0.7419], ["O", 0.457, 0.4826, 0.4261], ["Zn", 0.0873, 0.9071, 0.649], ["O", 0.2479, 0.4992, 0.6841], ["O", 0.7268, 0.2184, 0.8169], ["O", 0.8261, 0.0428, 0.8704], ["O", 0.4614, 0.782, 0.7783], ["O", 0.9549, 0.2618, 0.674], ["O", 0.1972, 0.7726, 0.809], ["O", 0.0604, 0.818, 0.8814], ["O", 0.685, 0.5491, 0.9669], ["Zn", 0.6761, 0.6093, 0.5481], ["Zn", 0.8346, 0.6373, 0.4563], ["O", 0.2371, 0.5472, 0.589], ["N", 0.7067, 0.7811, 0.5655], ["Zn", 0.7774, 0.2371, 0.6557], ["O", 0.4892, 0.7149, 0.9566], ["O", 0.7681, 0.8056, 0.6926], ["O", 0.0352, 0.7163, 0.9607], ["O", 0.1768, 0.571, 0.8758], ["Zn", 0.1031, 0.6452, 0.6076], ["Zn", 0.4055, 0.6205, 0.594], ["O", 0.9488, 0.6596, 0.5818], ["Zn", 0.1552, 0.8038, 0.753], ["O", 0.0055, 0.9756, 0.4356], ["O", 0.2067, 0.439, 0.4532], ["Zn", 0.8702, 0.4016, 0.9299], ["Zn", 0.7919, 0.9754, 0.822], ["Zn", 0.9683, 0.9678, 0.8839], ["Zn", 0.4306, 0.2793, 0.9063], ["O", 0.8457, 0.5379, 0.7264], ["Zn", 0.2407, 0.2913, 0.4809], ["O", 0.0031, 0.9712, 0.7028], ["Zn", 0.1501, 0.1715, 0.932], ["O", 0.9618, 0.5961, 0.8195], ["O", 0.4089, 0.7939, 0.5813], ["Zn", 0.3288, 0.9359, 0.6994], ["Zn", 0.2843, 0.441, 0.6312], ["Zn", 0.7379, 0.386, 0.4818], ["O", 0.7618, 0.2838, 0.903], ["O", 0.498, 0.1958, 0.8602], ["O", 0.2991, 0.3348, 0.5326], ["Zn", 0.5799, 0.8484, 0.5949], ["O", 0.2136, 0.1946, 0.7139], ["O", 0.732, 0.4793, 0.5843], ["Zn", 0.5705, 0.1356, 0.8098], ["Zn", 0.8589, 0.8194, 0.5908], ["Zn", 0.0494, 0.268, 0.7846], ["O", 0.3312, 0.2346, 0.4316], ["O", 0.6167, 0.1393, 0.4007], ["O", 0.4603, 0.7112, 0.864], ["Zn", 0.3422, 0.9374, 0.6086], ["Zn", 0.6871, 0.3827, 0.7918], ["O", 0.4945, 0.9533, 0.4248], ["O", 0.3811, 0.3844, 0.9903], ["O", 0.7782, 0.1805, 0.6048], ["Zn", 0.8196, 0.5423, 0.8502], ["O", 0.1411, 0.1252, 0.4039], ["Zn", 0.6752, 0.1434, 0.5015], ["Zn", 0.7329, 0.302, 0.5686], ["Zn", 0.6283, 0.8679, 0.4531], ["O", 0.4739, 0.1202, 0.7638], ["O", 0.505, 0.9075, 0.7039], ["Zn", 0.405, 0.0347, 0.854], ["O", 0.7773, 0.5515, 0.5012], ["Zn", 0.8932, 0.7125, 0.7127], ["O", 0.267, 0.6398, 0.5064], ["O", 0.8032, 0.2627, 0.5193], ["N", 0.2692, 0.7436, 0.434], ["O", 0.0336, 0.4593, 0.5224], ["O", 0.8757, 0.8756, 0.9897], ["Zn", 0.9299, 0.0942, 0.5987], ["Zn", 0.4763, 0.3797, 0.5364], ["Zn", 0.4205, 0.7087, 0.5245], ["O", 0.2545, 0.9913, 0.6543], ["Zn", 0.318, 0.9067, 0.8037], ["O", 0.5693, 0.3059, 0.4917], ["Zn", 0.3858, 0.0047, 0.5237], ["O", 0.5036, 0.8294, 0.494], ["Zn", 0.5226, 0.9446, 0.7576], ["Zn", 0.9909, 0.5566, 0.7659], ["O", 0.3859, 0.5295, 0.8121], ["Zn", 0.0475, 0.6573, 0.9113], ["Zn", 0.6894, 0.4751, 0.7096], ["O", 0.5481, 0.299, 0.5813], ["Zn", 0.5144, 0.5406, 0.8543], ["O", 0.3316, 0.0749, 0.5723], ["Zn", 0.6785, 0.177, 0.937], ["Zn", 0.1501, 0.7501, 0.4777], ["O", 0.2353, 0.064, 0.9674], ["Zn", 0.4979, 0.2611, 0.7271], ["O", 0.6262, 0.9534, 0.8074], ["O", 0.7422, 0.979, 0.4848], ["Zn", 0.6415, 0.3135, 0.8626], ["N", 0.8604, 0.3871, 0.9843], ["O", 0.4685, 0.1942, 0.6783], ["O", 0.9302, 0.8935, 0.8008], ["O", 0.9398, 0.1515, 0.7574], ["Zn", 0.2175, 0.3732, 0.7222], ["Zn", 0.2107, 0.4964, 0.5359], ["O", 0.1633, 0.7475, 0.647], ["Zn", 0.0482, 0.4687, 0.8539], ["Zn", 0.6572, 0.8982, 0.5272], ["Zn", 0.4793, 0.3185, 0.4467], ["Zn", 0.3006, 0.1706, 0.6637], ["N", 0.0535, 0.687, 0.7325], ["O", 0.5262, 0.9893, 0.6217], ["O", 0.3742, 0.8891, 0.9917]]}, "structure_after_r2scan": {"lattice_angstrom": [[10.88, 0.0, 0.0], [0.0, 10.88, 0.0], [0.0, 0.0, 35.232]], "sites_fractional": [["Si", 0.0321, 0.0249, 0.3912], ["Si", 0.2517, 0.2236, 0.3904], ["Si", 0.0052, 0.5235, 0.3856], ["Si", 0.2231, 0.7262, 0.3868], ["Si", 0.5294, 0.0237, 0.3851], ["Si", 0.7258, 0.2444, 0.3909], ["Si", 0.5137, 0.5265, 0.3848], ["Si", 0.7268, 0.7325, 0.3861], ["Si", 0.1294, 0.3718, 0.3535], ["Si", 0.379, 0.1215, 0.3469], ["Si", 0.1245, 0.8792, 0.3491], ["Si", 0.3705, 0.6295, 0.3464], ["Si", 0.6216, 0.3772, 0.3479], ["Si", 0.8773, 0.1307, 0.3536], ["Si", 0.6307, 0.8791, 0.3465], ["Si", 0.8678, 0.6273, 0.3459], ["Si", 0.0025, 0.2514, 0.3121], ["Si", 0.2505, 0.9985, 0.3093], ["Si", 0.9991, 0.7531, 0.3097], ["Si", 0.2477, 0.4963, 0.3105], ["Si", 0.5, 0.2513, 0.3091], ["Si", 0.7584, 0.0054, 0.3104], ["Si", 0.5001, 0.7538, 0.3092], ["Si", 0.7476, 0.4982, 0.3087], ["Si", 0.125, 0.125, 0.2702], ["Si", 0.375, 0.375, 0.2702], ["Si", 0.125, 0.625, 0.2702], ["Si", 0.375, 0.875, 0.2702], ["Si", 0.625, 0.125, 0.2702], ["Si", 0.875, 0.375, 0.2702], ["Si", 0.625, 0.625, 0.2702], ["Si", 0.875, 0.875, 0.2702], ["Si", 0.0, 0.0, 0.2316], ["Si", 0.25, 0.25, 0.2316], ["Si", 0.0, 0.5, 0.2316], ["Si", 0.25, 0.75, 0.2316], ["Si", 0.5, 0.0, 0.2316], ["Si", 0.75, 0.25, 0.2316], ["Si", 0.5, 0.5, 0.2316], ["Si", 0.75, 0.75, 0.2316], ["Si", 0.125, 0.375, 0.193], ["Si", 0.375, 0.125, 0.193], ["Si", 0.125, 0.875, 0.193], ["Si", 0.375, 0.625, 0.193], ["Si", 0.625, 0.375, 0.193], ["Si", 0.875, 0.125, 0.193], ["Si", 0.625, 0.875, 0.193], ["Si", 0.875, 0.625, 0.193], ["Si", 0.0, 0.25, 0.1544], ["Si", 0.25, 0.0, 0.1544], ["Si", 0.0, 0.75, 0.1544], ["Si", 0.25, 0.5, 0.1544], ["Si", 0.5, 0.25, 0.1544], ["Si", 0.75, 0.0, 0.1544], ["Si", 0.5, 0.75, 0.1544], ["Si", 0.75, 0.5, 0.1544], ["Si", 0.125, 0.125, 0.1158], ["Si", 0.375, 0.375, 0.1158], ["Si", 0.125, 0.625, 0.1158], ["Si", 0.375, 0.875, 0.1158], ["Si", 0.625, 0.125, 0.1158], ["Si", 0.875, 0.375, 0.1158], ["Si", 0.625, 0.625, 0.1158], ["Si", 0.875, 0.875, 0.1158], ["Si", 0.0011, 0.0014, 0.0767], ["Si", 0.2472, 0.2509, 0.077], ["Si", 0.0015, 0.5, 0.0757], ["Si", 0.2473, 0.7499, 0.077], ["Si", 0.5046, 0.9989, 0.0765], ["Si", 0.7498, 0.2472, 0.0767], ["Si", 0.5004, 0.4993, 0.0766], ["Si", 0.7498, 0.7474, 0.0766], ["Si", 0.1226, 0.371, 0.036], ["Si", 0.3773, 0.1279, 0.0399], ["Si", 0.1211, 0.8721, 0.0376], ["Si", 0.3692, 0.6216, 0.0386], ["Si", 0.6219, 0.3686, 0.0378], ["Si", 0.8751, 0.124, 0.0376], ["Si", 0.6271, 0.8707, 0.0365], ["Si", 0.873, 0.623, 0.0371], ["Si", 0.9737, 0.2686, 0.9964], ["Si", 0.2713, 0.9822, 0.0037], ["Si", 0.9793, 0.7659, 0.9977], ["Si", 0.2685, 0.4787, 0.9981], ["Si", 0.4777, 0.2657, 0.9971], ["Si", 0.7739, 0.9769, 0.9986], ["Si", 0.4734, 0.765, 0.0005], ["Si", 0.7633, 0.4763, 0.9999], ["O", 0.9401, 0.5075, 0.4274], ["O", 0.2734, 0.937, 0.7495], ["O", 0.5684, 0.5935, 0.7181], ["O", 0.9809, 0.7381, 0.4872], ["O", 0.1089, 0.6296, 0.389], ["Zn", 0.3013, 0.1191, 0.7625], ["Zn", 0.274, 0.4567, 0.911], ["O", 0.2401, 0.2668, 0.6238], ["O", 0.0154, 0.4791, 0.641], ["Zn", 0.5389, 0.5327, 0.9441], ["Zn", 0.9713, 0.4194, 0.6949], ["Zn", 0.0592, 0.139, 0.7044], ["O", 0.014, 0.297, 0.8396], ["O", 0.2606, 0.2805, 0.8995], ["Zn", 0.981, 0.9571, 0.7526], ["O", 0.6837, 0.3171, 0.7392], ["O", 0.9315, 0.5264, 0.8936], ["N", 0.7682, 0.7789, 0.4301], ["Zn", 0.9398, 0.6081, 0.5282], ["Zn", 0.4276, 0.0527, 0.9428], ["Zn", 0.3708, 0.8663, 0.451], ["Zn", 0.0436, 0.7567, 0.8273], ["N", 0.9457, 0.9306, 0.621], ["O", 0.0906, 0.2043, 0.4876], ["Zn", 0.045, 0.4518, 0.4671], ["Zn", 0.1586, 0.6323, 0.6871], ["O", 0.6195, 0.6282, 0.3933], ["Zn", 0.4364, 0.5058, 0.6915], ["Zn", 0.1858, 0.203, 0.8521], ["Zn", 0.9855, 0.2724, 0.5269], ["Zn", 0.8848, 0.8806, 0.461], ["O", 0.0225, 0.208, 0.9581], ["Zn", 0.2256, 0.9125, 0.8939], ["N", 0.2357, 0.2298, 0.8002], ["Zn", 0.1284, 0.0472, 0.4718], ["Zn", 0.6202, 0.7556, 0.7031], ["Zn", 0.2985, 0.6436, 0.8397], ["Zn", 0.8723, 0.206, 0.8572], ["O", 0.4641, 0.5093, 0.6359], ["O", 0.2228, 0.5273, 0.9576], ["O", 0.132, 0.0658, 0.8845], ["O", 0.4618, 0.4584, 0.9019], ["Zn", 0.6021, 0.4125, 0.6188], ["Zn", 0.3092, 0.5727, 0.4502], ["Zn", 0.3359, 0.3688, 0.795], ["Zn", 0.4612, 0.7898, 0.9122], ["N", 0.678, 0.472, 0.8333], ["O", 0.7496, 0.0902, 0.6889], ["O", 0.0707, 0.3933, 0.7445], ["O", 0.7194, 0.0279, 0.9597], ["N", 0.5143, 0.2042, 0.9533], ["Zn", 0.2357, 0.2067, 0.5689], ["O", 0.2508, 0.9369, 0.4888], ["Zn", 0.799, 0.1814, 0.735], ["O", 0.7556, 0.3095, 0.4301], ["O", 0.7312, 0.4024, 0.6573], ["Zn", 0.5837, 0.0468, 0.6696], ["O", 0.5654, 0.0477, 0.5326], ["Zn", 0.5391, 0.8185, 0.8276], ["O", 0.5043, 0.5553, 0.5451], ["Zn", 0.8679, 0.5056, 0.6133], ["O", 0.0498, 0.2138, 0.5762], ["Zn", 0.4782, 0.597, 0.7671], ["Zn", 0.0607, 0.3058, 0.6253], ["Zn", 0.8542, 0.9517, 0.6693], ["Zn", 0.5183, 0.12, 0.5823], ["N", 0.3965, 0.9455, 0.9017], ["O", 0.4084, 0.3973, 0.7406], ["O", 0.4577, 0.4815, 0.4254], ["Zn", 0.0978, 0.8973, 0.6488], ["O", 0.2595, 0.4882, 0.6826], ["O", 0.74, 0.2152, 0.8142], ["O", 0.8443, 0.0346, 0.8672], ["O", 0.4768, 0.773, 0.777], ["O", 0.9705, 0.2525, 0.672], ["O", 0.215, 0.7634, 0.8083], ["O", 0.0793, 0.8121, 0.8812], ["O", 0.7016, 0.5235, 0.9599], ["Zn", 0.6817, 0.6046, 0.5466], ["Zn", 0.8404, 0.6379, 0.4556], ["O", 0.2448, 0.5377, 0.5879], ["N", 0.7151, 0.7757, 0.5635], ["Zn", 0.792, 0.2333, 0.6545], ["O", 0.5006, 0.7045, 0.9579], ["O", 0.7818, 0.799, 0.6915], ["O", 0.0377, 0.7151, 0.96], ["O", 0.1868, 0.5629, 0.8751], ["Zn", 0.1045, 0.6266, 0.6085], ["Zn", 0.4106, 0.6148, 0.5931], ["O", 0.9519, 0.6484, 0.5817], ["Zn", 0.1721, 0.7924, 0.7537], ["O", 0.0083, 0.9737, 0.4342], ["O", 0.2046, 0.4346, 0.4491], ["Zn", 0.8544, 0.4167, 0.9292], ["Zn", 0.8107, 0.9626, 0.8196], ["Zn", 0.9861, 0.9621, 0.8829], ["Zn", 0.4415, 0.2723, 0.9056], ["O", 0.8626, 0.5315, 0.7234], ["Zn", 0.242, 0.2912, 0.4789], ["O", 0.0168, 0.9635, 0.7004], ["Zn", 0.1617, 0.1676, 0.9312], ["O", 0.9759, 0.588, 0.8178], ["O", 0.417, 0.7872, 0.5796], ["Zn", 0.3417, 0.9303, 0.6988], ["Zn", 0.2956, 0.4307, 0.6299], ["Zn", 0.7417, 0.3841, 0.4806], ["O", 0.7691, 0.2816, 0.901], ["O", 0.5105, 0.1904, 0.8586], ["O", 0.3038, 0.3284, 0.5301], ["Zn", 0.5881, 0.8421, 0.5937], ["O", 0.2298, 0.1854, 0.7126], ["O", 0.7362, 0.4722, 0.5814], ["Zn", 0.5872, 0.1251, 0.8091], ["Zn", 0.8673, 0.8099, 0.5902], ["Zn", 0.0609, 0.2603, 0.7839], ["O", 0.334, 0.2317, 0.4295], ["O", 0.619, 0.138, 0.3983], ["O", 0.4732, 0.7041, 0.8634], ["Zn", 0.3502, 0.9295, 0.6077], ["Zn", 0.7007, 0.3769, 0.7889], ["O", 0.4962, 0.9566, 0.4249], ["O", 0.3861, 0.3849, 0.9877], ["O", 0.794, 0.1803, 0.6031], ["Zn", 0.8298, 0.5388, 0.8478], ["O", 0.1421, 0.1248, 0.4009], ["Zn", 0.6783, 0.1423, 0.4998], ["Zn", 0.7383, 0.2954, 0.5664], ["Zn", 0.6293, 0.8682, 0.4537], ["O", 0.491, 0.1122, 0.762], ["O", 0.5183, 0.9013, 0.702], ["Zn", 0.4198, 0.0288, 0.8537], ["O", 0.7827, 0.5481, 0.4994], ["Zn", 0.9086, 0.7067, 0.7114], ["O", 0.2697, 0.6336, 0.5048], ["O", 0.8086, 0.259, 0.517], ["N", 0.2682, 0.7405, 0.4321], ["O", 0.0382, 0.4547, 0.521], ["O", 0.8774, 0.8728, 0.9886], ["Zn", 0.9406, 0.0858, 0.5972], ["Zn", 0.4804, 0.375, 0.5351], ["Zn", 0.4247, 0.7011, 0.5228], ["O", 0.2662, 0.983, 0.6534], ["Zn", 0.3339, 0.8976, 0.8033], ["O", 0.5731, 0.3026, 0.4898], ["Zn", 0.3958, 0.9794, 0.5221], ["O", 0.4966, 0.8324, 0.4932], ["Zn", 0.5369, 0.9357, 0.7565], ["Zn", 0.0053, 0.549, 0.7646], ["O", 0.3988, 0.522, 0.8108], ["Zn", 0.0613, 0.6509, 0.9117], ["Zn", 0.7056, 0.4705, 0.7069], ["O", 0.5539, 0.2914, 0.5793], ["Zn", 0.5268, 0.5336, 0.8538], ["O", 0.3376, 0.0609, 0.5687], ["Zn", 0.6906, 0.1803, 0.9382], ["Zn", 0.1571, 0.7575, 0.4793], ["O", 0.2471, 0.0475, 0.963], ["Zn", 0.513, 0.2527, 0.7259], ["O", 0.6441, 0.9437, 0.8052], ["O", 0.7471, 0.9775, 0.4833], ["Zn", 0.6517, 0.3104, 0.8601], ["N", 0.8672, 0.3737, 0.9832], ["O", 0.4828, 0.1917, 0.6759], ["O", 0.9489, 0.88, 0.7983], ["O", 0.9555, 0.1412, 0.7553], ["Zn", 0.2329, 0.3639, 0.7223], ["Zn", 0.2143, 0.491, 0.5353], ["O", 0.1735, 0.7376, 0.6448], ["Zn", 0.0564, 0.4608, 0.8543], ["Zn", 0.6723, 0.9006, 0.5277], ["Zn", 0.4813, 0.3165, 0.4453], ["Zn", 0.314, 0.1633, 0.6623], ["N", 0.069, 0.6801, 0.7312], ["O", 0.5351, 0.9847, 0.6199], ["O", 0.3791, 0.8801, 0.9911]]}, "definitions": "The barrier for holes is the channel's valence edge less the insulator's, and that for electrons is the insulator's conduction edge less the channel's. By our own rule, the glass's valence edge passes over one filled level for every 20 anions, which in oxides usually puts it 0.2 to 0.7 eV under the highest, and with nitrogen can put it further. Its conduction edge passes over up to as many empty levels that are spread over fewer than ten atoms.", "notes_on_the_results": {"why_null": "Most of this design's stacks have no gap, so charge can cross their interfaces and pin the line-up. The mean barriers are left null, as are those of each stack with no gap."}, "run_times": ["r²SCAN and HSE06 on the channel's crystal in our DFT code (8 atoms): 26 s on 16 vCPUs (Intel Xeon).", "melt, quench and vibrations of the glass with PET-MAD, 6 runs (144 atoms): 1,784 to 2,940 s each on 4 vCPUs (AMD EPYC, Intel Xeon).", "r²SCAN relaxation of the glass in our DFT code, 6 runs (144 atoms): 286 to 1,308 s each on 16 vCPUs (AMD EPYC, Intel Xeon).", "levels of the glass in our DFT code, once with HSE06 and twice with dielectric-dependent PBE0, 6 runs (144 atoms): 701 to 1,025 s each on 16 vCPUs (AMD EPYC, Intel Xeon).", "melt and quench of the insulator on the channel with PET-MAD, 10 runs (263 atoms): 603 to 1,566 s each on 16 vCPUs (AMD EPYC, Intel Xeon).", "r²SCAN relaxation of the stack in our DFT code, 10 runs (263 atoms): 178 to 522 s each on 16 vCPUs (AMD EPYC, Intel Xeon)."]}